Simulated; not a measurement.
{"formula": "Co2ZnIn", "space_group": "Pmmm", "property": "magnetic ordering temperature, exchange couplings and magnons", "method": {"name": "r²SCAN linear response, with a classical Monte Carlo", "program": "The DFT code and UppASD 6.0.2"}, "notes": ["The spins are turned slightly, with all the electrons free to relax, and the energy is mapped on E = −Σ J e·e over pairs of unit vectors, so a positive J favours parallel spins.", "The Curie–Weiss temperature is much rougher than an ordering temperature, and can have the wrong sign where couplings compete.", "A coupling's neighbours are the number of such pairs that an atom of its first site has, on average.", "The remaining notes are on the crystal's structure and ground state.", "r²SCAN puts the magnetic metals Cr, Fe and Co too low in energy beside many of their compounds, so one that has been made can seem unstable, most of all where that element is among its competing phases.", "r²SCAN can give a metal moments that are too large, or that the real one lacks, and can choose the wrong order."], "caution": "Some of these results are doubtful; see the notes after them.", "structure": {"cell": {"a": 2.879, "b": 3.391, "c": 5.778}, "sites": [["Co", "2q", 0, 0, 0.2246], ["Zn", "1f", 0.5, 0.5, 0], ["In", "1h", 0.5, 0.5, 0.5]], "relaxed_in": "r²SCAN", "starting_structure": "a calculated one from the Alexandria database"}, "values": {"curie_temperature_K": 356, "mean_field_temperature_K": 538, "curie_weiss_temperature_K": 538, "model_keeps_the_order": true, "magnon_bandwidth_meV": 347, "mean_spins_with_what_they_induce_μB": {"Co": 1.55}, "chief_couplings": [{"pair": "Co–Co", "distance_Å": 2.59, "neighbours": 1, "J_meV": 30.9}, {"pair": "Co–Co", "distance_Å": 2.88, "neighbours": 2, "J_meV": 22.6}, {"pair": "Co–Co", "distance_Å": 3.18, "neighbours": 1, "J_meV": 7.1}, {"pair": "Co–Co", "distance_Å": 3.39, "neighbours": 2, "J_meV": 20.2}, {"pair": "Co–Co", "distance_Å": 3.88, "neighbours": 2, "J_meV": 12.2}, {"pair": "Co–Co", "distance_Å": 4.27, "neighbours": 2, "J_meV": -4.7}, {"pair": "Co–Co", "distance_Å": 4.29, "neighbours": 2, "J_meV": -7.1}, {"pair": "Co–Co", "distance_Å": 4.45, "neighbours": 4, "J_meV": -2.6}]}, "ground_state": {"method": "r²SCAN", "program": "dft", "energy_above_hull_meV_per_atom": 180, "magnetic_order": "ferromagnetic", "kind_of_order_is_decided_in_this_method": false}, "notes_on_the_results": {"notes": ["In this calculation it is a metal.", "All of one atom's couplings add up to: Co +139 meV. The model fades them out between 12 and 24 Å, and each sum is of the faded ones, though the chief couplings are given whole.", "In the model this order is stable against every small turn, so no spiral, canting or other order lies lower.", "Couplings that oppose this order cancel 35% of those that favour it. The Monte Carlo's figure is sensitive to errors in that share.", "The magnons are from linear spin-wave theory without anisotropy, and the stiffness D of ħω = Dq² is 257 meV Å², the geometric mean of three principal values that run from 160 to 390. That is an exchange stiffness A of 5.7 pJ/m. But the long waves depend too much on distant couplings for that to be given as a value. The higher magnons would be broadened by the electrons' spin flips.", "The response is on a k-mesh of 864 points, with a smearing of 0.1 eV.", "A metal's distant couplings converge slowly. In our test on 142 metals of up to 16 atoms, by the force theorem, a k-mesh 1.5 times as fine, with the couplings faded out by 36 Å, changed the mean-field temperature by a median 1%. It changed those stiffnesses and magnon speeds that we would give as values by a median 3%, and one in ten by over 14%, and it reversed the order's stability against small turns in 9 of the metals.", "The remaining notes are on the crystal's structure and ground state.", "The crystal's relaxation began in space group P4/mmm with 4 atoms in the primitive cell, and didn't keep that symmetry.", "The magnetic order is undecided, since an order that lay near or below parallel spins in rougher runs has no final run on this structure."]}, "run_times": {"this_property": ["r²SCAN single point (8 atoms, 128 k-points, spin-polarised, light settings): 15 s on 4 vCPUs (Intel Xeon).", "r²SCAN single point with exchange couplings (8 atoms, 864 k-points, spin-polarised): 6.3 min on 8 vCPUs (Intel Xeon).", "UppASD, classical Heisenberg Monte Carlo temperature scan with the model's ground state and spin waves (4 spins and 4,076 couplings per cell, supercells of some thousands of spins): 8.5 min on 4 vCPUs (Intel Xeon).", "Together these used 85 vCPU-minutes."]}}